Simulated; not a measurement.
{"formula": "KTl2PaS4", "space_group": "P2/m", "property": "effective masses", "method": {"name": "r²SCAN+rVV10 without spin–orbit coupling or phonons, as the bare bands' conductivity masses, averaged over each edge's carriers at 300 K", "program": "The DFT code and BoltzTraP2 26.3.1", "known_error": "We have no test on f bands, whose masses depend strongly on the functional."}, "notes": ["A carrier's mass is the harmonic mean over directions.", "The distance to the next band is the least at one k-point, among the states within 0.1 eV of the edge.", "In reality an actinide's 5f bands are much changed by spin–orbit coupling and by correlation, which are left out, so the figures for any edge that is made of them are only a rough guide.", "Coordinates of k are in the reciprocal axes of the conventional cell.", "The remaining notes are on the crystal's structure and ground state.", "Few compounds of Pa have been made, so a missing competing phase is likelier than usual.", "Without spin–orbit coupling, a narrow gap in r²SCAN+rVV10 of a compound of Sb, Te, Hg or Tl can be too wide as well as too narrow.", "With spin–orbit coupling a gap in r²SCAN+rVV10 is usually too narrow, so it needn't be nearer the real one than the gap without."], "values": {"electron_mass_mₑ": 2.9, "electron_masses_by_direction_mₑ": {"along [101]": 1.4, "along b": 3.6, "at 2° from [10−1]": 25}, "electron_density_of_states_mass_mₑ": 5.0, "effective_density_of_conduction_states_at_300_K_per_cm3": 2.8e+20, "conduction_bottom_at": "zone-boundary point k = (0.5, 0.5, −0.5)", "distance_to_the_next_conduction_band_eV": 0.1, "hole_mass_mₑ": 0.77, "hole_masses_by_direction_mₑ": {"at 7° from c": 0.41, "along b": 0.9, "at 7° from the normal to the bc plane": 3.3}, "hole_density_of_states_mass_mₑ": 0.99, "effective_density_of_valence_states_at_300_K_per_cm3": 2.5e+19, "valence_top_at": "zone-boundary point k = (0, 0, 0.5)", "distance_to_the_next_valence_band_eV": 0.89}, "structure": {"cell": {"a": 7.438, "b": 4.139, "c": 7.671, "beta": 107.99}, "sites": [["K", "1a", 0, 0, 0], ["Tl", "1f", 0, 0.5, 0.5], ["Tl", "1g", 0.5, 0, 0.5], ["Pa", "1e", 0.5, 0.5, 0], ["S", "2m", 0.2967, 0, 0.7975], ["S", "2n", 0.2916, 0.5, 0.208]], "relaxed_in": "r²SCAN+rVV10", "starting_structure": "a calculated one from the Alexandria database"}, "ground_state": {"method": "r²SCAN+rVV10", "program": "dft", "energy_above_hull_meV_per_atom": 14, "magnetic_order": "none"}, "run_times": {"this_property": ["r²SCAN+rVV10 single point with band energies, 5 runs (8 atoms, 48 k-points): from 5 s (bands at 320 k-points) to 11 s (bands at 287 k-points) on 16 vCPUs, summing to 41 s.", "r²SCAN+rVV10 single point with band energies (8 atoms, 48 k-points, bands at 1 k-point): 7 s on 4 vCPUs (AMD EPYC).", "BoltzTraP2, band interpolation and Boltzmann transport (8 atoms, 4 bands, 574 irreducible k-points): 8 s on 4 vCPUs (AMD EPYC).", "Together these used 12 vCPU-minutes."]}}